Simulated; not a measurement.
{"title": "Bi dissolved in HfN", "series": ["Bi in conducting nitrides, on a metal's site", "Bi in conducting nitrides, on a non-metal's site", "Guests in HfN, on the Hf site", "Guests in HfN, on the N site"], "method": "Plane-wave PAW DFT in our DFT code, in a neutral periodic cell of the ideal crystal, of fixed size, at 0 K, with no zero-point energy or spin–orbit coupling. The learned potential PET-OMat-S 1.0 proposed starting structures, and gives none of the values. r²SCAN relaxed them with quicker settings: a 2×2×2 k-mesh, a smearing of 0.2 eV, coarser grids, larger cores for a host's late metals, and plane waves that fade out around 390 eV. r²SCAN's energies are single points at those structures, on a 6×6×6 mesh (interpolated from a coarser one) with that cutoff at 510 eV and a search for lower electronic and magnetic states, and are extrapolated from a smearing of 0.1 eV to none. PBEsol, RPBE and optB86b-vdW gave single points on the coarse mesh, with spin only where r²SCAN has moments and with those structures stretched to each one's own lattice, and take r²SCAN's correction for the mesh. As a second code, VASP repeated r²SCAN's single points on the coarse mesh, at 600 eV and with its own PAW datasets, and takes the same correction. It's left out where its run seems to have lost the guest's moment, or didn't converge.", "definitions": "A solution energy is that of putting one guest atom in the crystal, and is positive where that costs energy. The guest comes from rhombohedral Bi. A removed host atom goes to a reservoir at either of two limits. Each is where the host meets that pure element (hexagonal close-packed Hf; N₂ gas) or, if that comes first, where the other element's vacancies cost nothing. Each method has its own limits, which are named as in r²SCAN. These are outer bounds, which ignore antisites, the host's other compounds and any that the guest would form. A relaxation volume is by how much the defect would swell a free crystal, from the cell's pressure. The strain energy is roughly what that swelling would take off the solution energy, and hasn't been taken off. A route's highest saddle includes the making of any vacancy, and so is its activation energy in equilibrium, along its easiest direction. Routes and sites that aren't listed aren't compared, and may be lower.", "known_errors": "These solution energies haven't been checked against measurements. In compounds, activation energies were on average 51% off the measured ones, and 9 of 10 were too high. That misses our mark for the values. In tests, a final mesh 1.6 times as dense moved 9 solution energies by 0.03 eV on average (0.9% of their size, and 0.06 eV at most). Cells of twice the size moved 15 solution energies by 0.05 eV on average (1.4% of their size, and 0.19 eV at most). VASP in our DFT code's place moved 9 solution energies by 0.01 eV on average (0.3% of their size, and 0.03 eV at most).", "host": {"name": "HfN", "structure": "rock salt", "space_group": "Fm-3m (225)", "r²SCAN lattice constants, Å": [4.526, 4.526, 4.526], "r²SCAN bulk modulus, GPa": 282, "supercell": "128 sites, at least 12.8 Å from their images", "formation energy, eV per atom": {"r²SCAN": -1.88, "PBEsol": -1.88, "RPBE": -1.46, "optB86b-vdW": -1.88, "r²SCAN in VASP": -1.92}, "r²SCAN mean Bader charges, e": {"Hf": 2.02, "N": -2.02}, "r²SCAN chemical potentials, in eV from the pure elements'": {"Hf-rich (where N vacancies cost nothing)": {"Hf": -0.43, "N": -3.33}, "N-rich (where Hf vacancies cost nothing)": {"Hf": -1.31, "N": -2.44}}}, "sites": {"on the Hf site": {"solution energy, eV": {"against pure Hf": {"r²SCAN": 8.04, "PBEsol": 7.7, "RPBE": 7.29, "optB86b-vdW": 7.63, "r²SCAN in VASP": 8.12}, "Hf-rich (where N vacancies cost nothing)": {"r²SCAN": 7.61, "PBEsol": 7.36, "RPBE": 6.92, "optB86b-vdW": 7.32, "r²SCAN in VASP": 7.71}, "N-rich (where Hf vacancies cost nothing)": {"r²SCAN": 6.72, "PBEsol": 5.46, "RPBE": 6.15, "optB86b-vdW": 5.66, "r²SCAN in VASP": 6.69}}, "agreement": "r²SCAN, PBEsol, RPBE and optB86b-vdW put its value against pure Hf from 7.29 to 8.04 eV, a spread of 9% of r²SCAN's value.", "in r²SCAN": {"guest's nearest atoms' distances, Å": {"N": [2.37, 2.37, 2.37, 2.38, 2.38, 2.38]}, "guest's Bader charge, e": 1.53, "guest's Bader volume, Å³": 15.0, "guest's moment, μB": 0.0, "relaxation volume, Å³": 9.6, "those distances in the perfect crystal, Å": {"N": [2.26, 2.26, 2.26, 2.26, 2.26, 2.26]}, "guest's distance from the site, Å": 0.0, "largest move of a host atom, Å": 0.11, "strain energy of the fixed cell, eV": 0.06, "atoms around the guest (x y z from it, Å)": "N 0.01 0.01 2.37; N -2.37 0.00 -0.01; N 0.00 -2.37 -0.01; N 0.00 0.00 -2.38; N 2.38 0.01 0.01; N 0.01 2.38 0.01; Hf -2.29 0.00 2.29; Hf 0.00 -2.29 2.29; Hf 2.30 0.00 -2.29; Hf -2.29 2.30 0.00; Hf 0.00 2.30 -2.29; Hf 2.30 -2.29 0.00; Hf -2.30 -2.30 0.00; Hf -2.30 0.00 -2.30; Hf 0.00 -2.30 -2.30; Hf 2.30 0.00 2.30; Hf 2.30 2.30 0.00; Hf 0.00 2.30 2.30"}}, "on the N site": {"solution energy, eV": {"against pure N": {"r²SCAN": 12.46, "PBEsol": 12.26, "RPBE": 11.3, "optB86b-vdW": 12.19, "r²SCAN in VASP": 12.51}, "Hf-rich (where N vacancies cost nothing)": {"r²SCAN": 9.14, "PBEsol": 8.85, "RPBE": 8.76, "optB86b-vdW": 8.75, "r²SCAN in VASP": 9.09}, "N-rich (where Hf vacancies cost nothing)": {"r²SCAN": 10.02, "PBEsol": 10.75, "RPBE": 9.52, "optB86b-vdW": 10.41, "r²SCAN in VASP": 10.11}}, "agreement": "r²SCAN, PBEsol, RPBE and optB86b-vdW put its value against pure N from 11.30 to 12.46 eV, a spread of 9% of r²SCAN's value.", "in r²SCAN": {"guest's nearest atoms' distances, Å": {"Hf": [2.58, 2.58, 2.58, 2.58, 2.58, 2.58], "N": [3.25, 3.25, 3.25, 3.25, 3.25, 3.25, 3.25, 3.25, 3.25, 3.25, 3.25, 3.25]}, "guest's Bader charge, e": -1.36, "guest's Bader volume, Å³": 22.8, "guest's moment, μB": 0.0, "relaxation volume, Å³": 27.1, "those distances in the perfect crystal, Å": {"Hf": [2.26, 2.26, 2.26, 2.26, 2.26, 2.26]}, "guest's distance from the site, Å": 0.0, "largest move of a host atom, Å": 0.32, "strain energy of the fixed cell, eV": 0.43, "atoms around the guest (x y z from it, Å)": "Hf 2.58 0.00 0.00; Hf 0.00 0.00 2.58; Hf 0.00 2.58 0.00; Hf 0.00 -2.58 0.00; Hf -2.58 0.00 0.00; Hf 0.00 -0.01 -2.58; N 2.30 2.30 0.00; N 0.00 2.30 2.30; N 2.30 0.00 2.30; N -2.30 0.00 -2.30; N 0.00 -2.30 -2.30; N -2.30 -2.30 0.00; N 0.00 2.30 -2.30; N -2.30 2.30 0.00; N 2.30 0.00 -2.30; N -2.30 0.00 2.30; N 2.30 -2.30 0.00; N 0.00 -2.30 2.30"}}}, "compared": {"Hf-rich (where N vacancies cost nothing)": {"lowest of these sites": {"r²SCAN": "Hf site", "PBEsol": "Hf site", "RPBE": "Hf site", "optB86b-vdW": "Hf site", "r²SCAN in VASP": "Hf site"}, "each route's highest saddle over the guest on its lowest site, eV": {"by Hf vacancies": {"r²SCAN": 4.9, "PBEsol": 6.41, "RPBE": 4.62, "optB86b-vdW": 5.98, "r²SCAN in VASP": 5.09}, "by N vacancies": {"r²SCAN": 4.21, "PBEsol": 4.33, "RPBE": 4.27, "optB86b-vdW": 4.19, "r²SCAN in VASP": 4.16}}, "lowest of these routes": {"r²SCAN": "by N vacancies", "PBEsol": "by N vacancies", "RPBE": "by N vacancies", "optB86b-vdW": "by N vacancies", "r²SCAN in VASP": "by N vacancies"}}, "N-rich (where Hf vacancies cost nothing)": {"lowest of these sites": {"r²SCAN": "Hf site", "PBEsol": "Hf site", "RPBE": "Hf site", "optB86b-vdW": "Hf site", "r²SCAN in VASP": "Hf site"}, "each route's highest saddle over the guest on its lowest site, or in a pair with a vacancy where that lies lower, eV": {"by Hf vacancies": {"r²SCAN": 4.35, "PBEsol": 4.83, "RPBE": 4.17, "optB86b-vdW": 4.64, "r²SCAN in VASP": 4.42}, "by N vacancies": {"r²SCAN": 7.2, "PBEsol": 10.34, "RPBE": 6.88, "optB86b-vdW": 9.48, "r²SCAN in VASP": 7.55}}, "such a pair's depth under the lowest site, with its vacancy paid for and with no clusters, eV": {"on Hf sites": {"r²SCAN": 0.33, "PBEsol": 0.32, "RPBE": 0.31, "optB86b-vdW": 0.32, "r²SCAN in VASP": 0.34}}, "lowest of these routes": {"r²SCAN": "by Hf vacancies", "PBEsol": "by Hf vacancies", "RPBE": "by Hf vacancies", "optB86b-vdW": "by Hf vacancies", "r²SCAN in VASP": "by Hf vacancies"}}}, "run_times": ["r²SCAN relaxation of the perfect supercell, in our DFT code (128 atoms): 129 s on 16 vCPUs (AMD EPYC).", "r²SCAN single points at the full cutoff, on the fine mesh with a search for lower electronic states, and on the coarse mesh, in our DFT code, 3 runs (128 atoms): 47 to 54 s each on one H100.", "single points in PBEsol, RPBE, optB86b-vdW, in our DFT code (128 atoms): 206 s on 8 vCPUs (AMD EPYC).", "relaxations of a reference crystal or molecule in each functional, in our DFT code, 8 runs (2 to 6 atoms): 8 to 62 s each on 8 vCPUs (AMD EPYC).", "a search for single sites' forms with the learned potential PET-OMat-S 1.0, which only proposes structures, 2 runs (128 atoms): 61 to 68 s each on 4 vCPUs (AMD EPYC).", "r²SCAN relaxations of one site, in our DFT code, 2 runs (128 atoms): 178 to 183 s each on 8 vCPUs (AMD EPYC 9755).", "single points in PBEsol, RPBE, optB86b-vdW, in our DFT code, 2 runs (128 atoms): 12 s each on one H100."]}